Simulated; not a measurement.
{"formula": "RuSb2", "space_group": "Pnnm", "property": "point defect", "of": {"defect": "Sn on Sb's site"}, "method": {"name": "DD-RSH-CAM supercell at one k-point, with the atoms held where r²SCAN left them after a search in PBEsol, and corrected for its size", "program": "VASP 6.6.1, with our DFT code for the band gap and the permittivities, and pydefect 0.10.1 for the correction", "known_error": "Four deep acceptors' levels were 0.4 to 1.2 eV deeper than measured."}, "notes": ["Charges from +1 to −1 were calculated, in a supercell of 48 atoms whose images lie 11.1 Å apart. There, at one mean-value k-point, away from Γ, VASP relaxed nine defect structures with PBEsol, and then, with r²SCAN, the best at each charge that the defect held. A relaxation stops, often at its first step in the second functional, once it is predicted to gain under 4 meV more in the first or 8 meV in the second, and that gain is counted. One that runs out of steps may have up to 50 meV left. The size correction (after Kumagai and Oba) uses a static permittivity of 31 to 36 by axis.", "Only the nearest neighbours are listed, so longer bonds may be left out."], "caution": "Some of these results are doubtful; see the notes after them.", "values": {"host_band_gap_eV": 0.34, "stable_charges": [0, -1], "transition_levels": [{"charges": "0/-1", "above_valence_band_eV": null, "below_conduction_band_eV": null}]}, "structure": {"cell": {"a": 5.979, "b": 6.714, "c": 3.214}, "sites": [["Ru", "2a", 0, 0, 0], ["Sb", "4g", 0.1825, 0.3588, 0]], "relaxed_in": "r²SCAN", "starting_structure": "a measured one from the Crystallography Open Database"}, "ground_state": {"method": "r²SCAN", "program": "our DFT code", "energy_above_hull_meV_per_atom": 0, "magnetic_order": "none"}, "notes_on_the_results": {"notes": ["VASP then ran DD-RSH-CAM on three of the defect's structures and on the perfect cell, with the atoms held. Those are the states that were stable in r²SCAN or might become so, and the hybrid hasn't tested any other charge. The valence-band top is the perfect cell's highest level, moved by r²SCAN's step from its k-point to the true top, and the gap of 0.3 eV is DD-RSH-CAM's by our DFT code. These values leave out spin–orbit coupling, which widens the ground state's gap by 0.03 eV. DD-RSH-CAM's share of exact exchange falls from 100% at short range to 5% at long range, which is the inverse of the crystal's electronic permittivity, and is half way between at 0.4 Å. Where a band edge is made of d levels whose shell isn't full, DD-RSH-CAM's gap can be far too wide: by 1 to 3 eV in the monoxides from MnO to NiO (Liu et al., 2020, J. Phys.: Condens. Matter 32, 015502). In our tests it is 0.7 eV too wide in TiO₂, whose shell is empty, and in LiCoO₂, whose cobalt has no moment, it is 6.5 eV where HSE06 gives 4.2.", "A carrier is widely spread in the hybrid. In so small a cell its exchange with itself and the size correction then make its level too deep, so that isn't settled. In our tests such acceptors came out 0.15 to 0.35 eV deeper than measured.", "As the Fermi level rises through the gap, the defect's charge goes from 0 to −1. (0/−1) isn't settled, and came out 0.01 eV above the valence-band top and 0.33 eV below the conduction-band bottom. No positive state was found to be stable in the gap (though the crossing (+1/0) lies only 0.09 eV inside the valence band).", "Counting from the valence-band top, the study from r²SCAN's energies, in HSE06's gap of 0.5 eV, has (+1/−1) at 0.10 eV. That puts (+1/−1) 0.39 eV below HSE06's conduction-band bottom.", "At a charge of −1, it has 3 Ru at 2.65 to 2.71 Å and 3 Sb at 2.87 to 3.19 Å, where Sb had 3 Ru at 2.66 Å and 3 Sb at 2.89 to 3.21 Å. At a charge of 0, with one unpaired electron and 35% of the atoms' spin on one Sb and one Sn, it has 3 Ru at 2.68 Å and 3 Sb at 3.01 to 3.19 Å, where Sb had 3 Ru at 2.66 Å and 3 Sb at 2.89 to 3.21 Å.", "At a charge of 0 a carrier has a wide orbital, which in so small a cell gains up to 0.09 eV too much by exchange with itself, so it may be bound that much less.", "The remaining notes are on the crystal's structure and ground state.", "In r²SCAN, a gap as narrow as this crystal's is often half the real one, or less."]}, "run_times": {"this_property": ["Our DFT code, r²SCAN DFPT permittivity and Born charges with their ground state (6 atoms, 300 k-points, further k-points of its own for the field's response): 47 s on 16 vCPUs (AMD EPYC).", "Our DFT code, RPA@r²SCAN dielectric matrix at one q-point with its ground state (6 atoms, 4 k-points, 1,158 empty bands, 150 eV screening cutoff): 22 s on 16 vCPUs (AMD EPYC).", "Our DFT code, DD-RSH-CAM single point (6 atoms, 108 k-points): 45 s on 16 vCPUs (AMD EPYC).", "Our DFT code, DD-RSH-CAM's screened stand-in single point with band energies, 3 runs (6 atoms, 108 k-points): from 97 s (bands at 7 k-points) to 1.9 min (bands at 10 k-points) on 16 vCPUs (AMD EPYC), summing to 5.2 min.", "Our DFT code, r²SCAN single point (6 atoms, 72 k-points): 6 s on 4 vCPUs (AMD EPYC).", "Our DFT code, HSE06 single point with band energies, 3 runs (6 atoms, 108 k-points): from 66 s (bands at 7 k-points) to 93 s (bands at 9 k-points) on 16 vCPUs (AMD EPYC), summing to 4.0 min.", "Our DFT code, r²SCAN single point with band energies (6 atoms, 225 k-points, bands at 4 k-points): 10 s on 4 vCPUs (AMD EPYC).", "Our DFT code, r²SCAN DFPT Γ-point phonons, permittivity and Born charges with their ground state (6 atoms, 300 k-points, further k-points of its own for the field's response): 67 s on 16 vCPUs (AMD EPYC).", "pydefect, finite-size charge corrections, 10 runs: 2 to 3 s each on 4 vCPUs (AMD EPYC), summing to 24 s.", "Its runs, timed or not, include those on the perfect crystal, and the semilocal search for the defect's structures."]}}